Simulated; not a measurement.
{"formula": "C10H12N6O", "space_group": "C2/c", "property": "relaxed structure and formation energy", "method": {"name": "r²SCAN+rVV10", "program": "dft", "known_error": "On molecular and organic crystals with hydrogen in our tests, none with a Hubbard U, it put 14 formation energies 0.1 eV per atom below their measured enthalpies, and made volumes 5% too small, on average. Its competing phases and elements may have used any of our builds. Put on one zero, their energies agreed within 0.13 meV per atom in nine of ten, but about one magnetic run in fifty ended in another state."}, "notes": ["A learned potential took the relaxation's first steps, and DFT finished it. No distortion of lower symmetry was looked for, except any that an order of spins or orbitals brings, so the crystal may be unstable against one.", "The hull is built from a list of measured and predicted phases of these elements, in the same method. Most of those were relaxed by a learned potential and then loosely by DFT, which in a few left the potential's cell as it was.", "The formation energy leaves out zero-point energy, which matters with so much hydrogen.", "The cohesive energy is relative to free atoms, and not to free molecules.", "An organic compound can lie far above the hull and still keep, since its bonds change only over high barriers.", "The groups are judged by their atoms' distances, and leave out bonds to metals.", "A label such as C1 counts that element's sites, in the structure's order.", "The formation energy is relative to graphite, H₂ molecules, O₂ molecules and N₂ molecules.", "Our list of phases has no other structure of this formula, so none was compared."], "caution": "Some of these results are doubtful; see the notes after them.", "values": {"formation_energy_eV_per_atom": 0.08, "energy_above_hull_meV_per_atom": 379, "cohesive_energy_eV_per_atom": 4.64, "band_gap_eV": 1.94, "gap_is_direct": true, "least_direct_gap_eV": 1.94, "density_g_per_cm3": 1.33, "volume_Å3_per_atom": 9.99, "magnetic_order": "none", "covalent_groups_of_non_metals_per_formula_unit": {"C4H12N": 1, "C6N5O": 1}, "dimensions_of_bonding": 0, "is_polar": false, "nearest_neighbours_Å": {"C–H": 1.09, "C–N": 1.16, "O–N": 1.26}, "neighbours": {"C1 and C2": "3 H at 1.09 Å and 1 N at 1.49 Å", "C3": "1 N at 1.38 Å and 2 C at 1.40 Å", "C4 and C5": "1 N at 1.16 Å and 1 C at 1.40 Å (N–C–C 175 to 177°)", "H1, H2, H3, H4, H5 and H6": "1 C at 1.09 Å", "O": "1 N at 1.26 Å", "N1": "4 C at 1.49 Å", "N2": "1 O at 1.26 Å and 2 C at 1.38 Å", "N3 and N4": "1 C at 1.16 Å"}, "lowest_mixture_of_other_formulas": [{"formula": "NH3", "space_group": "P2_13", "share_of_atoms": 0.276, "formation_energy_eV_per_atom": -0.365, "structure_is_from": "the Materials Project"}, {"formula": "C", "share_of_atoms": 0.276}, {"formula": "C3H6N6", "space_group": "P2_1/c", "share_of_atoms": 0.259, "formation_energy_eV_per_atom": -0.23}, {"formula": "NH4CH2O2N", "space_group": "Ibam", "share_of_atoms": 0.19, "formation_energy_eV_per_atom": -0.731, "structure_is_from": "the Materials Project"}], "energy_above_that_mixture_meV_per_atom": 379}, "structure": {"cell": {"a": 11.384, "b": 16.433, "c": 6.204, "beta": 93.16}, "sites": [["C", "8f", 0.059, 0.1297, 0.0913], ["C", "8f", 0.0896, 0.2344, 0.3678], ["C", "8f", 0.1066, 0.4702, 0.7887], ["C", "8f", 0.1219, 0.3864, 0.8169], ["C", "8f", 0.2046, 0.478, 0.3113], ["H", "8f", 0.0083, 0.0945, 0.4988], ["H", "8f", 0.0441, 0.2724, 0.4797], ["H", "8f", 0.1059, 0.1688, 0.9838], ["H", "8f", 0.1198, 0.0895, 0.1808], ["H", "8f", 0.1326, 0.2716, 0.2505], ["H", "8f", 0.1525, 0.1949, 0.455], ["O", "4e", 0, 0.4145, 0.25], ["N", "4e", 0, 0.182, 0.25], ["N", "4e", 0, 0.4915, 0.25], ["N", "8f", 0.1428, 0.3179, 0.8448], ["N", "8f", 0.2114, 0.0619, 0.6682]], "relaxed_in": "r²SCAN+rVV10", "before_relaxation": {"source": "a measured one from the Crystallography Open Database", "space_group": "C2/c", "cell": {"a": 11.505, "b": 16.532, "c": 6.363, "beta": 93.05}, "sites": [["C", "8f", 0.0567, 0.13, 0.0916], ["C", "8f", 0.0903, 0.2334, 0.3604], ["C", "8f", 0.1046, 0.4724, 0.7881], ["C", "8f", 0.1203, 0.3878, 0.8143], ["C", "8f", 0.2029, 0.4761, 0.3123], ["H", "8f", 0.003, 0.0991, 0.4896], ["H", "8f", 0.0536, 0.2675, 0.4639], ["H", "8f", 0.0988, 0.1646, 0.9964], ["H", "8f", 0.1113, 0.0926, 0.164], ["H", "8f", 0.1272, 0.2677, 0.2575], ["H", "8f", 0.1494, 0.199, 0.4323], ["O", "4e", 0, 0.4142, 0.25], ["N", "4e", 0, 0.1813, 0.25], ["N", "4e", 0, 0.4907, 0.25], ["N", "8f", 0.1398, 0.3201, 0.8395], ["N", "8f", 0.2145, 0.0628, 0.6662]]}}, "measured": ["Measured at 123 K: a = 11.505 Å, b = 16.532 Å, c = 6.363 Å and β = 93.05° (Chesman et al., Crystal Growth & Design, 2014; COD 4510363). The relaxed volume is 4.1% smaller. In the measured cell, the relaxed fractional coordinates put every atom but H within 0.06 Å of its measured place, and every H within 0.18 Å. A measured place of H is often rough, above all where it was found with X-rays, which hardly see H and put it too near the atom that it is bonded to."], "notes_on_the_results": {"notes": ["The strongest bonds, judged by their lengths, form separate C₄H₁₂N and C₆ON₅ groups, and the shortest contact between those is H–N at 2.54 Å. Between atoms other than H it is N–N at 3.11 Å.", "No moments survive from a start with parallel spins.", "The band gap is direct, at a point near k = (0.74, 0, 0.01). The valence bands are as high at the zone-boundary point k = (0, 1, 0), to within 0.01 eV. The conduction bands are as low at the zone-boundary point k = (0.5, 0.5, 0), to within 0.01 eV. Here k is in the reciprocal axes of the conventional cell.", "In our tests on crystals of molecules, so narrow a gap in r²SCAN+rVV10 was typically 25 to 40% narrower than HSE06's, which may itself be too narrow."]}, "run_times": {"relaxation_and_ground_state": ["The learned potential PET-MAD, first guess at the structure, which DFT may not use (58 atoms): 21 s on 4 vCPUs (AMD EPYC).", "r²SCAN+rVV10 single point (58 atoms, 16 k-points, spin-polarised): 13 s on 16 vCPUs (AMD EPYC).", "r²SCAN+rVV10 relaxation, 2 runs (58 atoms): 15 s (72 k-points, 2 steps) and 24 s (16 k-points, 10 steps) on 16 vCPUs (AMD EPYC).", "r²SCAN+rVV10 single point with band energies, 2 runs (58 atoms, 16 k-points): 20 s (bands at 25 k-points) and 21 s (bands at 49 k-points) on 16 vCPUs.", "Together these used 26 vCPU-minutes."]}}